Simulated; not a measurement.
{"formula": "NaCaB5O6(OH)6·5H2O", "space_group": "P-1", "property": "relaxed structure and ground state", "method": {"name": "B3LYP", "program": "dft", "in_general": "The crystal is relaxed with density functional theory in a plane-wave PAW code, using B3LYP, a hybrid functional that was fitted to molecules, with a fifth of exact exchange, with spin. DFT starts from a learned potential's guess (PET-MAD or PET-OMat) where that lies near the starting structure, and from the starting structure too where the guess goes far. A few collinear magnetic orders are tried wherever a moment survives, and the relaxation keeps the starting symmetry unless such an order lowers it. All this is at 0 K, for perfectly ordered crystals, without zero-point energy, spin–orbit coupling, a Hubbard U or long-range dispersion forces. Here r²SCAN relaxes each crystal first and searches its magnetic orders. B3LYP then relaxes it again on a coarser k-mesh, and its energy is corrected to the usual mesh by the change that r²SCAN shows between the two. In HSE06, where we tested it, that leaves an error of about 2 meV per atom in an insulator, and up to 20 in a metal. Where both functionals give a crystal no moments and a gap of over 0.15 eV, and r²SCAN shows that the coarser mesh displaces its structure, that is corrected in the same way."}, "structure": {"cell": {"a": 6.736, "b": 8.903, "c": 13.004, "alpha": 105.08, "beta": 90.28, "gamma": 109.59}, "sites": [["Na", "2i", 0.2438, 0.4725, 0.0011], ["Ca", "2i", 0.3042, 0.1409, 0.5241], ["H", "2i", 0.0323, 0.7876, 0.55], ["H", "2i", 0.089, 0.5744, 0.8399], ["H", "2i", 0.0803, 0.0793, 0.7075], ["H", "2i", 0.1008, 0.0996, 0.9192], ["H", "2i", 0.1259, 0.1481, 0.1128], ["H", "2i", 0.1174, 0.3906, 0.3211], ["H", "2i", 0.1444, 0.8208, 0.8172], ["H", "2i", 0.1899, 0.4278, 0.6302], ["H", "2i", 0.3052, 0.0707, 0.726], ["H", "2i", 0.3349, 0.1899, 0.9706], ["H", "2i", 0.2826, 0.5849, 0.4731], ["H", "2i", 0.3231, 0.8004, 0.0899], ["H", "2i", 0.3302, 0.7921, 0.9661], ["H", "2i", 0.4317, 0.529, 0.6412], ["H", "2i", 0.4032, 0.3643, 0.805], ["H", "2i", 0.4941, 0.4446, 0.1771], ["B", "2i", 0.1004, 0.656, 0.2288], ["B", "2i", 0.2155, 0.7681, 0.4239], ["B", "2i", 0.2127, 0.1887, 0.2738], ["B", "2i", 0.3279, 0.9523, 0.2986], ["B", "2i", 0.4326, 0.8243, 0.7711], ["O", "2i", 0.0012, 0.4762, 0.86], ["O", "2i", 0.0618, 0.1165, 0.1744], ["O", "2i", 0.0732, 0.8402, 0.4928], ["O", "2i", 0.087, 0.6337, 0.3289], ["O", "2i", 0.1563, 0.3153, 0.3511], ["O", "2i", 0.1901, 0.1894, 0.9786], ["O", "2i", 0.2092, 0.8027, 0.2101], ["O", "2i", 0.2079, 0.064, 0.3283], ["O", "2i", 0.2311, 0.14, 0.7078], ["O", "2i", 0.2491, 0.7643, 0.8184], ["O", "2i", 0.3226, 0.4271, 0.6014], ["O", "2i", 0.3334, 0.7034, 0.4853], ["O", "2i", 0.3719, 0.9032, 0.3926], ["O", "2i", 0.3878, 0.7658, 0.0246], ["O", "2i", 0.431, 0.2615, 0.2403], ["O", "2i", 0.4708, 0.9656, 0.7413], ["O", "2i", 0.4815, 0.4677, 0.8582]], "relaxed_in": "B3LYP", "starting_structure": "a measured one from the Crystallography Open Database", "before_relaxation": {"space_group": "P-1", "cell": {"a": 6.678, "b": 8.816, "c": 12.87, "alpha": 104.98, "beta": 90.36, "gamma": 109.05}, "sites": [["Na", "2i", 0.2438, 0.4774, 0.0015], ["Ca", "2i", 0.3042, 0.1422, 0.5256], ["H", "2i", 0.025, 0.807, 0.545], ["H", "2i", 0.078, 0.555, 0.842], ["H", "2i", 0.088, 0.092, 0.718], ["H", "2i", 0.113, 0.12, 0.931], ["H", "2i", 0.122, 0.134, 0.127], ["H", "2i", 0.128, 0.379, 0.331], ["H", "2i", 0.147, 0.811, 0.813], ["H", "2i", 0.229, 0.439, 0.627], ["H", "2i", 0.285, 0.086, 0.73], ["H", "2i", 0.294, 0.192, 0.973], ["H", "2i", 0.302, 0.603, 0.478], ["H", "2i", 0.336, 0.798, 0.078], ["H", "2i", 0.338, 0.809, 0.979], ["H", "2i", 0.418, 0.513, 0.634], ["H", "2i", 0.421, 0.392, 0.816], ["H", "2i", 0.487, 0.445, 0.165], ["B", "2i", 0.1005, 0.6536, 0.23], ["B", "2i", 0.2166, 0.7656, 0.4263], ["B", "2i", 0.2179, 0.1891, 0.276], ["B", "2i", 0.3315, 0.9494, 0.2998], ["B", "2i", 0.4276, 0.8263, 0.7697], ["O", "2i", 0.0025, 0.4776, 0.8597], ["O", "2i", 0.0631, 0.1132, 0.1772], ["O", "2i", 0.0735, 0.842, 0.4932], ["O", "2i", 0.0888, 0.6299, 0.3308], ["O", "2i", 0.1639, 0.3183, 0.3531], ["O", "2i", 0.185, 0.1925, 0.9794], ["O", "2i", 0.2071, 0.8015, 0.211], ["O", "2i", 0.216, 0.065, 0.3323], ["O", "2i", 0.224, 0.1462, 0.7106], ["O", "2i", 0.2405, 0.7617, 0.813], ["O", "2i", 0.3302, 0.4293, 0.6021], ["O", "2i", 0.3317, 0.7008, 0.4915], ["O", "2i", 0.3792, 0.8976, 0.3934], ["O", "2i", 0.3893, 0.7748, 0.0235], ["O", "2i", 0.4333, 0.2591, 0.2398], ["O", "2i", 0.4664, 0.9711, 0.7424], ["O", "2i", 0.487, 0.4707, 0.8586]]}}, "values": {"volume_Å3_per_atom": 8.82, "density_g_per_cm3": 1.91, "formation_energy_eV_per_atom": -1.726, "band_gap_eV": 7.04, "least_direct_gap_eV": 7.07, "magnetic_order": "none"}, "measured": ["Measured at an unlisted temperature: a = 6.678 Å, b = 8.816 Å, c = 12.870 Å, α = 104.98°, β = 90.36° and γ = 109.05° (Ghose et al., American Mineralogist 63, 160, 1978; COD 9000600). The relaxed volume is 2.5% larger. In the measured cell, the relaxed fractional coordinates put every atom but H within 0.09 Å of its measured place, and every H within 0.29 Å. A measured place of H is often rough, above all where it was found with X-rays, which hardly see H and put it too near the atom that it is bonded to."], "notes_on_the_results": {"notes": ["Relaxed NaCaB₅O₆(OH)₆·5H₂O: space group P-1, 80 atoms in the primitive cell, 8.82 Å³ per atom, 1.91 g/cm³", "Neighbours: Na has 6 O at 2.36 to 2.51 Å [NaO₆ octahedron, angles 83 to 105°]. Ca has 8 O at 2.39 to 2.62 Å. H1, H2, H3, H4, H5, H8, H10, H13 and H16 have 1 O at 0.97 to 0.98 Å, and face 1 O at 1.77 to 1.99 Å (O–H···O 155 to 176°). H6, H14 and H15 have 1 O at 0.96 to 0.97 Å, and face 1 O at 2.01 to 2.22 Å (O–H···O 153 to 174°). H7, H9 and H12 have 1 O at 0.98 to 1.00 Å, and face 1 O at 1.66 to 1.74 Å (O–H···O 162 to 169°). H11 has 1 O at 0.96 Å, and faces 1 O at 2.37 Å (O–H···O 149°). B1 and B5 have 3 O at 1.35 to 1.39 Å. B2, B3 and B4 have 4 O at 1.46 to 1.51 Å. O1 has 1 H at 0.98 Å, 1 B at 1.39 Å and 2 Na at 2.47 and 2.51 Å. O2, O5 and O10 have 1 H at 0.96 to 1.00 Å and 1 B at 1.39 to 1.50 Å. O3 has 1 H at 0.97 Å, 1 B at 1.50 Å and 2 Ca at 2.53 and 2.62 Å. O4, O7, O15 and O16 have 2 B at 1.35 to 1.51 Å (120 to 123° apart). O6 and O14 have 2 H at 0.97 to 0.98 Å (106 to 110° apart) and 1 Na at 2.36 to 2.39 Å. O8 has 2 B at 1.46 Å (123° apart) and 1 Ca at 2.48 Å. O9 and O11 have 2 H at 0.97 to 0.98 Å (106 to 107° apart) and 1 Ca at 2.44 Å. O12 has 1 H at 0.96 Å, 1 B at 1.46 Å and 1 Ca at 2.39 Å. O13 has 2 B at 1.46 Å (121° apart) and 2 Ca at 2.53 and 2.62 Å. O17 has 2 H at 0.97 Å (107° apart) and 2 Na at 2.42 and 2.46 Å (Na–O–Na 86°). The shortest Na–Na distance is 3.32 Å and Ca–Ca 3.97 Å.", "The strongest bonds, judged by their lengths, form layers, and the shortest contact between those is H–O at 1.77 Å. Between atoms other than H it is O–O at 2.74 Å.", "DFT ends in this structure both from the starting structure and from a learned potential's guess. Those two relaxations were in r²SCAN, from whose result B3LYP went on.", "Formation energy: −1.726 eV per atom, from bcc Na (space group Im-3m), fcc Ca (space group Fm-3m), H₂ molecules, α-rhombohedral B (space group R-3m) and O₂ molecules.", "Magnetism: no moments.", "r²SCAN had relaxed the crystal to 8.38 Å³ per atom.", "Band gap (B3LYP): 7.04 eV, indirect, from the zone-boundary point k = (0, 0.5, −0.5) to Γ. The least direct gap is 7.07 eV, at Γ. On this structure r²SCAN's gap is 5.58 eV, and its least direct gap is 5.60 eV. Here k is in the reciprocal axes of the conventional cell."]}, "run_times": {"this_calculation": ["The learned potential PET-MAD, first guess at the structure, which DFT may not use (80 atoms): 41 s on 4 vCPUs (AMD EPYC).", "r²SCAN single point, 4 runs (80 atoms): from 5 s (6 k-points) to 43 s (64 k-points) on 16 vCPUs, summing to 86 s.", "r²SCAN relaxation, 3 runs (80 atoms): from 22 s (18 k-points, 8 steps) to 29 s (12 k-points, 9 steps) on 16 vCPUs, summing to 76 s.", "B3LYP relaxation (80 atoms, 6 k-points, 11 steps): 3.6 min on 16 vCPUs (Intel Xeon).", "r²SCAN single point with band energies, 2 runs (80 atoms, 18 k-points): 28 s (bands at 29 k-points) and 62 s (bands at 94 k-points) on 16 vCPUs.", "B3LYP single point with band energies (80 atoms, 8 k-points, bands at 1 k-point): 53 s on 32 vCPUs (AMD EPYC).", "Together these used 2.6 vCPU-hours."]}}